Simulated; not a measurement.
{"formula": "Nb2FeRuSb2", "space_group": "Pm", "property": "spin–orbit splittings at the band edges", "method": {"name": "r²SCAN with spin–orbit coupling", "program": "dft", "known_error": "In our tests on 11 semiconductors with no atom heavier than tellurium, r²SCAN's split-off energies were typically 5% under the measured ones (in Carrier and Wei, arXiv:cond-mat/0403409), while its gaps are usually too narrow, and its spin splittings have had only one test against measurement (Sakano et al., arXiv:1205.3005)."}, "notes": ["The bands, and so the gap, were made self-consistent with spin–orbit coupling, with no atom moved.", "The remaining notes are on the crystal's structure and ground state.", "r²SCAN puts the magnetic metals Cr, Fe and Co too low in energy beside many of their compounds, so one that has been made can seem unstable, most of all where that element is among its competing phases."], "caution": "The crystal's structure or ground state is in some doubt; see the notes after the results.", "values": {"r²SCAN_gap_without_the_coupling_eV": 0.53, "r²SCAN_gap_with_the_coupling_eV": 0.53, "valence_top_at": "Γ", "conduction_bottom_at": "Γ", "valence_spin_splitting_meV": 0, "valence_spin_splitting_coefficient_α_eV_Å": "under 0.05", "conduction_spin_splitting_meV": 0, "conduction_spin_splitting_coefficient_α_eV_Å": "under 0.05"}, "structure": {"cell": {"a": 7.414, "b": 4.271, "c": 14.187, "beta": 99.87}, "sites": [["Nb", "1a", 0, 0, 0], ["Nb", "1a", 0.2429, 0, 0.7509], ["Nb", "1a", 0.4916, 0, 0.5025], ["Nb", "1a", 0.7459, 0, 0.2431], ["Nb", "1b", 0.0042, 0.5, 0.5035], ["Nb", "1b", 0.2452, 0.5, 0.2435], ["Nb", "1b", 0.4999, 0.5, 0.0033], ["Nb", "1b", 0.757, 0.5, 0.7548], ["Fe", "1a", 0.1857, 0, 0.5649], ["Fe", "1a", 0.6863, 0, 0.0624], ["Fe", "1a", 0.9395, 0, 0.8155], ["Fe", "1b", 0.1859, 0.5, 0.061], ["Ru", "1a", 0.4324, 0, 0.3092], ["Ru", "1b", 0.4364, 0.5, 0.8149], ["Ru", "1b", 0.6864, 0.5, 0.5661], ["Ru", "1b", 0.9355, 0.5, 0.3096], ["Sb", "1a", 0.1233, 0, 0.3799], ["Sb", "1a", 0.3708, 0, 0.1189], ["Sb", "1a", 0.6331, 0, 0.879], ["Sb", "1a", 0.8816, 0, 0.6299], ["Sb", "1b", 0.1191, 0.5, 0.878], ["Sb", "1b", 0.3658, 0.5, 0.6254], ["Sb", "1b", 0.6234, 0.5, 0.3759], ["Sb", "1b", 0.8724, 0.5, 0.1187]], "relaxed_in": "r²SCAN", "starting_structure": "a calculated one from the Open Quantum Materials Database"}, "ground_state": {"method": "r²SCAN", "program": "dft", "energy_above_hull_meV_per_atom": 15, "magnetic_order": "none"}, "notes_on_the_results": {"notes": ["Without the coupling, neither edge is a threefold level that lies clear of the other bands, so no split-off energy is given.", "Spins at the valence edge: the band's two branches lie within 1 meV of each other. Near Γ they have no splitting that is linear in k, or one with a coefficient under 0.05 eV Å. The fit gives about 0.046, which is too small to be resolved here.", "Spins at the conduction edge: the band's two branches lie within 1 meV of each other. Near Γ they have no splitting that is linear in k, or one with a coefficient under 0.05 eV Å. The fit gives about 0.005, which is too small to be resolved here.", "The remaining notes are on the crystal's structure and ground state.", "Without spin–orbit coupling, a narrow gap in r²SCAN of a compound of Sb, Te, Hg or Tl can be too wide as well as too narrow."]}, "run_times": {"this_property": ["r²SCAN+SOC single point with band energies (24 atoms, 40 k-points, with a search for the band edges over many further k-points): 4.0 min on 16 vCPUs (AMD EPYC)."]}}